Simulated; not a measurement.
{"formula": "CsSmGeSe4", "space_group": "P2_12_12_1", "property": "the f ion's valence, multiplet and levels, and the gap that they leave", "method": {"name": "the Hubbard-I limit, starting from the crystal as relaxed in r²SCAN+rVV10", "program": "Elk 10.2.4; Quantum ESPRESSO 7.5 for the free ion's tabulated level and orbital", "run_in": "PBEsol", "as_run": ["Hubbard-I limit, from all-electron PBEsol without spin in Elk, with Sm's 4f electrons held in its core. The model omits their mixing with the bands, and their crystal field. The count is changed on every Sm at once, so a dilute one's levels may differ."], "by_quantity": ["effective moment of the f ion: the free ion's multiplets, at 300 K", "position of the lowest empty 4f level, valence of the f ion: Hubbard-I limit"], "in_general": "All-electron PBEsol holds the f electrons in the core. Half an electron more or fewer gives the energy to gain or lose one. The free ion's multiplets are added, scaled to the lanthanides' measured spectra and ionisation energies (NIST). Mixing, crystal field and relaxation are left out. The loss energy is within 0.4 eV of EuO's and Ce₂O₃'s measured gaps, the gain energy 1 eV under Eu₂O₃'s (arXiv:1203.6771, cond-mat/0503667). Elk gives the crystal's levels, Quantum ESPRESSO the free ion's level and orbital, and TRIQS its multiplets. Our own scripts integrate the orbital's repulsion, add these up and choose the valence.", "caveats": ["PBEsol puts the filled bands too high.", "The f level, and any gap that it sets, moves by about 0.3 eV with the size of the sphere in which the f electrons are held.", "Our PAW files hold the 4f electrons of Sm in the core, as those of a trivalent ion, so its 4f moments and levels are left out unless a method treats that shell by name."]}, "notes": ["Hubbard-I limit, from all-electron PBEsol without spin in Elk, with Sm's 4f electrons held in its core. The model omits their mixing with the bands, and their crystal field. The count is changed on every Sm at once, so a dilute one's levels may differ."], "values": {"f_ion's_valence_in_the_Hubbard-I_limit": 3, "energy_to_lift_an_f_electron_into_the_empty_bands_in_the_Hubbard-I_limit_in_eV": 6.8, "energy_to_bring_an_electron_from_the_filled_bands_into_the_f_shell_in_the_Hubbard-I_limit_in_eV": 1.9, "gap_in_the_Hubbard-I_limit_where_it_is_zero_or_a_4f_level_sets_it_in_eV": null, "PBEsol_gap_of_the_bands_other_than_f_at_the_valence_in_the_Hubbard-I_limit_in_eV": 1.6, "free_f_ion's_effective_moment_at_300_K_in_μB": 1.6}, "structure": {"cell": {"a": 6.713, "b": 7.075, "c": 18.255}, "sites": [["Cs", "4a", -0.0012, 0.0085, 0.0304], ["Sm", "4a", 0.2066, 0.5165, 0.7265], ["Ge", "4a", 0.2113, 0.0186, 0.336], ["Se", "4a", 0.0541, 0.7385, 0.8568], ["Se", "4a", 0.0636, 0.5154, 0.0867], ["Se", "4a", 0.0953, 0.2574, 0.8498], ["Se", "4a", 0.1037, 0.0812, 0.2161]], "relaxed_in": "r²SCAN+rVV10", "starting_structure": "a measured one from the Crystallography Open Database"}, "notes_on_the_results": {"notes": ["Sm is trivalent here, with five 4f electrons. For each Sm, it would cost 6.8 eV to lift one into the empty bands and 1.9 eV to bring one in from the filled bands.", "With trivalent Sm, the other bands have a gap of 1.6 eV, which PBEsol usually makes 1 to 2 eV too small. PBEsol puts the filled bands too high. With Eu³⁺ filling the cells of 15 hosts, the cost of gaining an electron came out 0.2 to 2 eV under the peak of its charge-transfer absorption in them (Dorenbos, J. Mater. Chem. C 11, 8129, 2023), and least so beside Ti, V or S. The 4f levels lie outside that gap, though they may lie just inside the true one.", "Before rounding, the two costs add up to 8.6 eV. Of that, 1.6 eV is the bands' gap, and −0.3 eV comes from Hund's rules and spin–orbit coupling. The other 7.3 eV is mostly the screened repulsion U between evenly spread 4f electrons, and partly the Fermi level's shift as the other bands fill or empty.", "The free ion's ground multiplet is ⁶H5/2, with g = 0.30 and a saturated moment of 0.7 μB, and the next lies 135 meV higher. Its effective moment at 300 K is 1.6 μB, against 0.9 from that multiplet alone.", "Leaving the ion in an excited multiplet gives further strong peaks, which cost up to 2.7 eV more in photoemission, and up to 3.5 eV more in inverse photoemission."]}, "run_times": {"this_calculation": ["Elk, PBEsol all-electron ground state with f electrons in the core, 3 runs (28 atoms): 45 to 64 min each on 16 vCPUs, summing to 2.9 h."]}}